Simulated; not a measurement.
{"formula": "Hf2Te3", "space_group": "R-3", "property": "barrier to an atom's migration", "of": {"atom": "Te", "mechanism": "interstitial", "path": "the easiest that leads in all three directions"}, "method": {"name": "r²SCAN+rVV10 in a supercell, on paths from nudged elastic bands in the learned potential PET-MAD", "program": "The DFT code, with UPET 0.3.1 and ASE 3.30 for the paths", "known_error": ""}, "notes": ["The barrier is the least energy, above the lowest form of one isolated interstitial, at which the hops that were found join into one network in three directions. The energy to make the interstitial, its binding to other defects, and zero-point motion are left out.", "The supercell has 80 atoms and repeats every 13.9 Å, with the crystal's lattice held. The interstitial is neutral, since the crystal is a metal.", "The potential's own figures and the hops' lengths come from structures that the learned potential PET-MAD relaxed and DFT didn't. The potential was trained on r²SCAN.", "The search follows a limited number of forms and hops, and can miss a lower path.", "Fixed settings of the search for hops, unless a run says otherwise: BFGS relaxes the defect's forms to 0.015 eV/Å or for 150 steps, whichever comes first. Each hop is first relaxed halfway along, in up to 5 of the roomiest ways past the atoms in between. Only hops that may bear on a barrier, and a few more, get a band, by one of those ways. Another way gets one only if its middle lies below that band's top, so a lower way can be missed. A band starts with 5 to 9 images between its ends, and has springs of 1 eV/Å² and the improved tangent. FIRE moves it to 0.3 eV/Å or for 25 steps, and then, with its top image climbing and looser limits for the others, to 0.04 eV/Å or for 80 steps. A band that passes a resting place is split there. A top image that hasn't settled is then moved on its own, by BFGS. A hop is given up if its ends relax to other places, if over 0.12 eV/Å is left on its top image, or if an atom jumps over 2.2 Å between images. In a larger cell BFGS relaxes each form and saddle to 0.01 eV/Å or for 110 steps, with a saddle kept from moving along its unstable mode, or along its band if none is found. It counts as lost there if its fastest atom's distance to one of its 4 nearest neighbours changes by over 0.3 Å. Any band still running 120 minutes into the search is stopped, and so is any relaxation at 180 minutes.", "Fixed settings of the denser bands in PET-MAD: up to 12 hops that still have no saddle, and may decide the easiest path or the barrier that was asked for, get such bands from two starts, and keep the lower. Those have 7 to 35 images between their ends, whatever number the run has set, and springs of 5 eV/Å². FIRE moves them whole for up to 250 steps, and only then do their top images climb, by BFGS. They are given up 220 minutes into the search, and in this potential the search's other two limits on time are 180 minutes longer than usual.", "Fixed settings of DFT's correction of a hop: it takes up to 10 quasi-Newton steps, which start from the potential's force constants and move no atom over 0.2 Å. They end once the next is predicted to change the energy by under 0.02 eV, or 0.06 after the last that is allowed, and that change is added. A saddle whose first forces reach 0.15 eV/Å (rms) is also tested by a step off it, if any step is left.", "The values leave out spin–orbit coupling."], "caution": "Some of these results are doubtful; see the notes after them.", "values": {"barrier_in_all_three_directions_eV": 1.41, "hops_calculated_in_DFT": [{"between": "form A and form C", "atoms_move_by_Å": [3.92, 1.63], "saddle_above_the_lowest_form_eV": 1.41}], "energy_above_the_lowest_form_eV": {"form B": 0.0, "form A": 0.25}, "neighbours_of_the_atom_that_moves_farthest": {"at_the_limiting_saddle": "3 Hf at 2.69 to 2.88 Å and 3 Te at 2.77 to 3.22 Å", "nearest_other_atom_there": "Hf at 3.40 Å", "nearest_Hf_there_had_they_not_moved": "2.02 to 3.10 Å"}, "by_the_learned_potential_alone": {"barrier_in_all_three_directions_without_size_correction_eV": 1.48, "energies_along_the_limiting_hop_without_size_correction_eV": [0.0, 0.44, 0.8, 0.98, 1.22, 1.48, 1.13, 0.42, 0.06, 0.26, 0.43, 0.41, 0.19], "limiting_hop_bows_by_Å": 1.1}}, "structure": {"cell": {"a": 6.965, "c": 19.687}, "sites": [["Hf", "3a", 0, 0, 0], ["Hf", "3b", 0, 0, 0.5], ["Hf", "6c", 0, 0, 0.1605], ["Te", "18f", 0.0022, 0.3486, 0.9213]], "relaxed_in": "r²SCAN+rVV10", "starting_structure": "a calculated one from the Materials Project"}, "ground_state": {"method": "r²SCAN+rVV10", "program": "dft", "energy_above_hull_meV_per_atom": 11, "magnetic_order": "none"}, "notes_on_the_results": {"notes": ["As the potential relaxes it in this supercell, without DFT, the interstitial can rest in several forms. Form A is at (0.29, 0.33, 0.28), with 4 Hf at 2.80 to 3.07 Å and 4 Te at 2.87 to 3.16 Å. Form B, which is 0.02 eV higher, is at (0.27, 0.50, 0.01), with 2 Hf at 2.80 to 2.93 Å and 4 Te at 2.79 to 3.26 Å. Form C, which is 0.41 eV higher, is a pair of Te atoms 2.68 Å apart, in place of one on a site of Te.", "The potential's figures are counted from its own lowest form, which it puts 0.02 eV below the one that is lowest in r²SCAN+rVV10.", "The path passes a resting place that DFT didn't calculate, and that the potential, on a structure that it alone relaxed, puts within 0.06 eV of the lowest form. If DFT had it lower than that form, the barrier would be higher by the difference. The path also needs 3 other kinds of hop, with lower saddles, which this calculation left to the potential.", "The barrier isn't corrected for the strain between the defect and its periodic copies, which is often worth 0.1 eV. The potential's correction, from a cell of 320 atoms (20.8 Å), wasn't applied, since the potential misses r²SCAN+rVV10's energy for a form or saddle here by over 0.2 eV. The potential's own barrier is about the same in both cells, at 1.48 and 1.47 eV.", "In the potential, and before any correction for the cell's size, the limiting hop has a resting place on the way, 1.43 eV below the saddle.", "On the potential's interstitial and saddle, r²SCAN+rVV10 found forces of 0.11 eV/Å (rms). Relaxing them in r²SCAN+rVV10 moved atoms by up to 0.17 Å. That took 2 steps for the interstitial and 2 steps for the saddle.", "Of 40 candidate hops, the potential has a finished band for 27. The search dropped 11 of the 40 beforehand, for lying over about 5 eV halfway or for sliding to another resting place. With no correction for the cell's size, it has the limiting hop's top at 1.48 eV. The lowest hops that this calculation left to the potential are one from form B to form B, of 1.76 Å in the ab plane, with its top at 0.37 eV; one from form B to form C, in which 2 atoms move together, by 1.16 and 1.08 Å, at 0.42 eV; one from form B to form C, in which 2 atoms move together, by 1.63 and 1.50 Å, at 0.42 eV. Those with no finished band include one from form B to form B, of 3.85 Å, whose roughly relaxed middle lies at 0.62 eV.", "The easiest path, which crosses the crystal in the ab plane, takes 0.58 eV, by a calculation that rests partly on structures which only the potential relaxed.", "To the potential this lattice is squeezed, with a mean pressure of 2.3 GPa, which can shift its own values.", "In the supercell the potential has 0.42 eV for the saddle that limits its own easiest path, and on the same structures, with no atom moved, a second potential, PET-OMat, has 0.21 eV."]}, "run_times": {"this_property": ["The learned potential PET-MAD, relaxations and nudged elastic bands for an interstitial's hops, then single points of the smaller cell in PET-OMat (81 atoms, at least 27 paths, minima and saddles relaxed again with 321 atoms): 93 min on 16 vCPUs (AMD EPYC).", "The learned potential PET-MAD, finite-difference Hessian to precondition DFT's steps, 3 runs (81 atoms): 58 to 77 s each on 4 vCPUs (AMD EPYC), summing to 3.5 min.", "r²SCAN+rVV10 single point, 9 runs (81 atoms, 3×3×3 k-mesh): 2.0 to 8.9 min each on 16 vCPUs, summing to 35 min.", "Together these used 34 vCPU-hours."]}}